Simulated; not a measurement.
{"formula": "Ca2AuP2", "space_group": "C2/m", "property": "band gap", "method": {"name": "HSE06, without phonons or spin–orbit coupling, but for the values that name the coupling", "program": "dft", "known_error": "In our tests HSE06 closed several narrow gaps, of up to 0.3 eV, and an optical one of 0.75 eV. A zero can also be false where the real crystal has a lower symmetry."}, "values": {"band_gap_eV": 0.0, "band_gap_with_spin_orbit_eV": 0.0}, "structure": {"cell": {"a": 11.006, "b": 4.193, "c": 10.216, "beta": 112.18}, "sites": [["Ca", "4i", 0.0919, 0, 0.4091], ["Ca", "4i", 0.2971, 0, 0.8444], ["Au", "4i", 0.4291, 0, 0.1821], ["P", "4i", 0.052, 0, 0.9257], ["P", "4i", 0.3324, 0, 0.3645]], "relaxed_in": "r²SCAN", "starting_structure": "a calculated one from the Alexandria database"}, "ground_state": {"method": "r²SCAN", "program": "dft", "energy_above_hull_meV_per_atom": 85, "band_gap_eV": 0.0, "band_gap_with_spin_orbit_eV": 0.0, "magnetic_order": "none"}, "notes_on_the_results": {"notes": ["The valence and conduction bands overlap, by at least 0.10 eV.", "When HSE06 is made self-consistent with spin–orbit coupling, any gap is still under 0.05 eV."]}, "run_times": {"this_property": ["HSE06 single point with band energies (10 atoms, 100 k-points, bands at 5 k-points): 37 s on 16 vCPUs (AMD EPYC).", "HSE06+SOC single point with band energies (10 atoms, 100 k-points, bands at 2 k-points): 4.3 min on 32 vCPUs (Intel Xeon).", "Together these used 2.4 vCPU-hours."]}}